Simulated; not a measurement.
{"formula": "CaBiVO5", "space_group": "Pbca", "property": "Bader charges", "method": {"name": "r²SCAN, with Bader's analysis of the density", "program": "our DFT code", "known_error": "In our tests on over 100 crystals, our DFT code's and VASP's mean charges of an element differed by 0.01 e in the median, and by about 0.3 e at most, in perchlorates, where our DFT code's match a calculation with all the electrons."}, "notes": ["Sites are numbered by element in the order of the structure's list, and are given only where an element's atoms differ by 0.05 e or more.", "A Bader charge is not an oxidation state: in a salt it's usually smaller, and in an alloy it also counts how the atoms share the space.", "Our own script averages the atoms' charges, and gives any maximum of the density on a bond between two like atoms of a non-metal or metalloid to those atoms.", "The values leave out spin–orbit coupling.", "The remaining notes are on the crystal's structure and ground state.", "With spin–orbit coupling a gap in r²SCAN is usually too narrow, so it needn't be nearer the real one than the gap without."], "caution": "The crystal's structure or ground state is in some doubt; see the notes after the results.", "structure": {"cell": {"a": 5.442, "b": 15.605, "c": 11.184}, "sites": [["Ca", "8c", 0.0059, 0.0527, 0.1408], ["Bi", "8c", 0.044, 0.7326, 0.1526], ["V", "8c", 0.0125, 0.0979, 0.5964], ["O", "8c", 0.0544, 0.1944, 0.6737], ["O", "8c", 0.1246, 0.5237, 0.8172], ["O", "8c", 0.1707, 0.623, 0.0254], ["O", "8c", 0.2057, 0.5669, 0.5476], ["O", "8c", 0.2445, 0.1555, 0.2682]], "relaxed_in": "r²SCAN", "starting_structure": "a measured one from the Crystallography Open Database"}, "values": {"mean_charges_e": {"Ca": 1.65, "Bi": 1.94, "V": 2.26, "O": -1.17}, "charges_of_unlike_sites_e": {"O1": -1.17, "O2": -1.11, "O3": -1.16, "O4": -1.14, "O5": -1.27}, "mean_basin_volumes_Å3": {"Ca": 11.9, "Bi": 21.4, "V": 7.5, "O": 15.6}}, "ground_state": {"method": "r²SCAN", "program": "our DFT code", "energy_above_hull_meV_per_atom": 0, "magnetic_order": "none"}, "notes_on_the_results": {"notes": ["The remaining notes are on the crystal's structure and ground state.", "Learned potentials relaxed some other structures of this formula and put them higher, and DFT didn't calculate them, so one may still be lower.", "The ground state's band edges weren't searched for again with spin–orbit coupling, so its gap with that may be too wide.", "Without spin–orbit coupling, a wide gap in r²SCAN of an oxide of Bi is typically within about 10% of the measured edge of absorption."]}, "run_times": {"this_property": ["Our DFT code, r²SCAN single point with Bader charges (64 atoms, 48 k-points): 67 s on 16 vCPUs (AMD EPYC)."]}}